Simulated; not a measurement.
{"film": "amorphous Y₂Si₂O₇", "guest": "Ge", "charge": "+2", "method": "Plane-wave PAW DFT in our DFT code, at Γ, in fixed periodic cells with one added atom of the guest. Many starts were proposed by a learned potential, and r²SCAN found every structure here, with a cutoff of 330 eV, coarse grids and a held total spin. Energies are single points at those structures, with a free spin and the program's search for lower electronic states, in r²SCAN, r²SCAN+rVV10 and PBEsol at 570 eV, and in HSE06 and DD-PBE0 at 510 eV. (The cutoffs are smooth, and the program's warnings quote their upper ends, 10% higher.) Another method may prefer another site, spin or path than r²SCAN's. DD-PBE0 is PBE0 with 1/ε∞ of exact exchange, here 0.32. A full shell with a wide gap was tested for a magnetic state only in r²SCAN. There is no spin–orbit coupling, and no thermal or zero-point term. A cell's highest filled and lowest empty Kohn–Sham levels are given where they lie at the guest, shifted for its images, which can put them outside the gap.", "cells": "The film is modelled by 5 periodic cells, with no surface, which were chosen from 8 for a low energy and a wide gap. They were quenched from the melt, with springs to keep hot anions from pairing: 5 by the learned potential NEP89, under 1 GPa, at a median of about 9 K/ps. The learned potential PET-MAD-S 1.6 then annealed each briefly and kept whichever of 210 or more local disturbances lowered it, and r²SCAN+rVV10 relaxed it to zero stress. This record uses 2 of them.", "check_against_measurements": "This film and charge haven't been checked. In the method's main check, which it missed, singly charged ions' barriers in SiO₂ and As₂Se₃ were about a quarter too low. Six looser comparisons were from 56% too low to 31% too high, and four disputed or doubtful measurements were missed by factors of 2 to 9.", "known_errors": "Cells' barriers scatter by a median 21% of their mean. A missed chain leaves a barrier too high, and a missed site too low. Searched twice as hard from another seed, 11 barriers under 2.8 eV moved by a mean of 7% (37% at worst). Higher ones are usually too high: 11 moved by a mean of 12% (39% at worst), mostly downwards. The RPA, at r²SCAN's structures, differed from 113 full shells' barriers by a mean of 4%, and VASP's r²SCAN from 14 barriers by 1%. In cells four times as large, 9 barriers at charge +1 moved by a mean of 1.4%, and 3 other saddles weren't found again. Real films have rarer and deeper traps, and other defects, than a few small cells do.", "film_alone": {"atoms_in_a_cell": {"O": 70, "Si": 20, "Y": 20}, "density_g_per_cm3": 4.04, "r²SCAN_permittivity_at_Γ_as_a_median_of_three_cells": {"static": 10.99, "optical": 3.09}, "gap_at_Γ_eV": {"r²SCAN": 4.9, "r²SCAN+rVV10": 4.79, "PBEsol": 4.26, "HSE06": 6.02, "DD-PBE0": 7.46}}, "definitions": "A cell's barrier is the highest top on the lowest chain of hops found that takes the guest from its lowest site to a site at least 10 Å away, and counts from the lowest site. The search, in r²SCAN, pulled the guest from the low sites in many directions, ran elastic bands between some of them, converged the saddles that mattered, and relaxed to both sides of each. The other methods were run only at the first site and r²SCAN's one or two highest tops, so they can miss their own highest. It's that atom's own barrier, with no field and no other defect. The charge is the whole cell's, and the barrier has no correction for its images. The film's strain energy is that of its atoms as they stand, with the guest taken away, over the untouched film. Its lasting change compares the last site with the first, each emptied and relaxed. Two of the film's atoms count as bonded up to 0.33 Å over their covalent radii's sum, unless both are Si, Ge, B or P and they share two or more N, O or C neighbours. A bond is listed as broken or made only if their distance also changes by over 0.5 Å, and a metal's contacts with metals, Si or Ge aren't listed.", "this_charge's_mean_energy_over_the_stablest_at_mid-gap_eV": {"r²SCAN": 0.0, "HSE06": 0.0}, "methods_spread_percent_of_r²SCAN's": 12, "methods_agree_on_the_cells'_order": true, "rates": {"about": "log₁₀ of the rate a second of such a move, from each method's mean barrier, with an assumed prefactor of 10¹³ a second, no field, and the film and the charge unchanged. An error of 0.2 eV is 1.5 powers of ten at 400 °C.", "100 °C": {"r²SCAN": -25.5, "r²SCAN+rVV10": -25.4, "PBEsol": -23.2, "HSE06": -26.6, "DD-PBE0": -27.7, "r²SCAN's_slowest_and_fastest_cells": [-29.9, -21.0]}, "400 °C": {"r²SCAN": -8.3, "r²SCAN+rVV10": -8.3, "PBEsol": -7.1, "HSE06": -8.9, "DD-PBE0": -9.5, "r²SCAN's_slowest_and_fastest_cells": [-10.8, -5.9]}}, "by_cell": {"cell 1": {"search": "6 paths that a learned potential proposed, 813 pulls (25 of them drawing together atoms of the film that had lost a bond) and 16 bands met 340 sites and 92 converged saddles, in 34,918 force calls, of which the last 14,307 gained little or nothing.", "r²SCAN": {"first_site": {"film's_bonds_changed": {"broken": {"Y–O": 25, "Si–O": 1}, "made": {"Y–O": 26, "Si–O": 1}}, "neighbours_Å": "O 1.80, O 1.93, O 2.19", "guest's_Bader_charge_e": 1.32, "cell's_moment_μB": 0, "highest_filled_level": {"over_the_film's_valence_edge_eV": 0.0, "share_on_the_guest": 0.45}, "film's_strain_energy_eV": 3.65, "atoms_within_3.6_Å_of_the_guest_xyz": "O 1.77 0.15 0.30; O 0.45 -1.02 -1.58; O -0.27 1.56 -1.51; O 0.33 -2.51 1.64; O -1.97 2.55 0.67; Y 2.84 0.36 -1.68; Y -0.64 -0.18 -3.28; O -2.63 0.08 -2.10; Si 0.72 2.84 -1.73; O 1.31 1.51 2.76; Y 0.01 -3.16 -1.37; Si -0.50 -1.96 2.95"}, "highest_top": {"distance_from_the_lowest_site_Å": 6.4, "film's_bonds_changed_since_then": {"broken": {"Y–O": 17}, "made": {"Y–O": 17}}, "neighbours_Å": "O 1.81, O 1.82, Y 3.11", "guest's_Bader_charge_e": 1.32, "cell's_moment_μB": 0, "lowest_empty_level": {"over_the_film's_valence_edge_eV": 2.9, "share_on_the_guest": 0.49}, "film's_strain_energy_eV": 4.32, "atoms_within_3.6_Å_of_the_guest_xyz": "O -0.26 1.12 -1.40; O -0.45 0.53 1.69; O 1.39 -1.20 -2.04; O 2.18 1.54 0.99; O 0.65 -2.22 1.83; Y -1.09 -1.24 -2.55; O -2.72 -0.12 -1.39; Y 1.64 -0.23 2.60; Y 1.73 -2.57 -0.24; Si -0.48 2.73 -1.48; O 0.22 3.22 -0.07; Si -1.51 1.55 2.46; O -2.03 -2.54 0.35; O -2.45 2.03 1.25; O 3.08 -1.18 0.98; Si 1.82 2.94 0.31; O -0.25 -3.22 -1.38"}, "hops": [{"top_eV": 3.06, "neighbours_at_the_top_Å": "O 1.77, O 1.86", "next_site_eV": 2.46, "neighbours_there_Å": "O 1.80, O 1.93, O 2.04, Y 3.29", "guest_moves_Å": 3.2, "film's_largest_move_Å": 1.2, "lesser_sites_passed": 2}, {"top_eV": 2.95, "neighbours_at_the_top_Å": "O 1.82, O 1.92, O 2.19, Y 3.37", "next_site_eV": 1.84, "neighbours_there_Å": "O 1.82, O 1.89, O 1.94, Y 3.28", "guest_moves_Å": 0.9, "film's_largest_move_Å": 1.9}, {"top_eV": 2.66, "neighbours_at_the_top_Å": "O 1.79, O 1.89, O 2.11, Y 3.09", "next_site_eV": 1.9, "neighbours_there_Å": "O 1.82, O 1.82, O 2.00, Y 3.09", "guest_moves_Å": 1.5, "film's_largest_move_Å": 2.2, "lesser_sites_passed": 2}, {"top_eV": 3.0, "neighbours_at_the_top_Å": "O 1.80, O 1.82, Si 2.68", "next_site_eV": 2.05, "neighbours_there_Å": "O 1.80, O 1.86, O 1.97, Si 2.45", "guest_moves_Å": 1.5, "film's_largest_move_Å": 1.6}, {"top_eV": 2.68, "neighbours_at_the_top_Å": "O 1.83, O 1.88, O 2.04, Si 2.53", "next_site_eV": 0.05, "neighbours_there_Å": "O 1.87, O 1.91, O 1.94, Y 3.18", "guest_moves_Å": 1.6, "film's_largest_move_Å": 1.8, "lesser_sites_passed": 1}, {"top_eV": 3.18, "neighbours_at_the_top_Å": "O 1.81, O 1.82, Y 3.11", "next_site_eV": 1.86, "neighbours_there_Å": "O 1.95, O 2.07, O 2.07", "guest_moves_Å": 5.6, "film's_largest_move_Å": 1.7, "lesser_sites_passed": 6}], "film's_bonds_changed_at_the_end": {"broken": {"Y–O": 22}, "made": {"Y–O": 24}}, "lasting_change_in_the_film_eV": -0.46}}, "cell 2": {"search": "5 paths that a learned potential proposed, 715 pulls (15 of them drawing together atoms of the film that had lost a bond) and 22 bands met 370 sites and 87 converged saddles, in 32,031 force calls, of which the last 3,803 gained little or nothing.", "r²SCAN": {"lowest_site": {"film's_bonds_changed": {"broken": {"Y–O": 24, "Si–O": 1}, "made": {"Y–O": 25, "Si–O": 2}}, "neighbours_Å": "O 1.94, O 1.95, O 2.02, Y 3.67", "guest's_Bader_charge_e": 1.37, "cell's_moment_μB": 0, "highest_filled_level": {"over_the_film's_valence_edge_eV": -0.37, "share_on_the_guest": 0.42}, "film's_strain_energy_eV": 2.2, "atoms_within_3.6_Å_of_the_guest_xyz": "O -1.74 0.07 -0.85; O 0.02 -1.77 -0.81; O -0.18 -0.57 1.93; O -0.82 2.18 1.23; O -0.33 2.47 -1.43; Si -1.44 -1.48 2.40; O -2.24 -2.01 1.10; Y -0.66 -1.23 -2.94; Si -0.73 3.18 -0.02; Si -3.29 0.37 -0.37; Si 0.75 -3.21 -0.51; O 2.78 0.65 1.80; Y 1.03 1.13 3.06"}, "highest_top": {"distance_from_the_lowest_site_Å": 3.7, "film's_bonds_changed_since_then": {"broken": {"Y–O": 5}, "made": {"Y–O": 3}}, "neighbours_Å": "O 1.83, O 2.00", "guest's_Bader_charge_e": 1.3, "cell's_moment_μB": 0, "lowest_empty_level": {"over_the_film's_valence_edge_eV": 1.85, "share_on_the_guest": 0.56}, "film's_strain_energy_eV": 1.87, "atoms_within_3.6_Å_of_the_guest_xyz": "O -1.57 0.77 -0.54; O -0.60 -1.42 1.27; O 1.98 -1.24 0.82; Si 0.81 -2.33 0.85; O 1.19 2.14 -1.43; O 0.43 -2.74 -0.66; Si -3.06 0.07 -0.60; Y -0.57 3.09 -0.29; Si -2.26 -1.54 1.71; O -2.93 -1.34 0.24; O 0.91 0.11 3.13; Y 2.79 0.61 1.82; O -0.96 -0.01 -3.30; O 1.92 2.75 0.98; Y 1.34 0.66 -3.20"}, "hops": [{"top_eV": 2.18, "neighbours_at_the_top_Å": "O 1.77, O 1.80, Y 2.77", "next_site_eV": 1.46, "neighbours_there_Å": "O 1.90, O 1.93, O 2.00, Y 2.83", "guest_moves_Å": 3.5, "film's_largest_move_Å": 1.9, "lesser_sites_passed": 4}, {"top_eV": 2.52, "neighbours_at_the_top_Å": "O 1.83, O 2.00", "next_site_eV": 0.97, "neighbours_there_Å": "O 1.90, O 1.96, O 1.99, Y 3.20", "guest_moves_Å": 2.5, "film's_largest_move_Å": 0.6, "lesser_sites_passed": 1}, {"top_eV": 1.95, "neighbours_at_the_top_Å": "O 1.88, O 1.97, O 2.19", "next_site_eV": 0.63, "neighbours_there_Å": "O 1.90, O 2.01, O 2.05, O 2.41, Y 2.96", "guest_moves_Å": 2.0, "film's_largest_move_Å": 2.5, "lesser_sites_passed": 5}, {"top_eV": 1.45, "neighbours_at_the_top_Å": "O 1.81, O 2.03", "next_site_eV": 0.48, "neighbours_there_Å": "O 1.90, O 1.91, O 2.17", "guest_moves_Å": 2.1, "film's_largest_move_Å": 1.6, "lesser_sites_passed": 1}, {"top_eV": 2.27, "neighbours_at_the_top_Å": "O 1.87, O 2.08, O 2.42", "next_site_eV": 1.65, "neighbours_there_Å": "O 1.84, O 1.93, O 2.15, Y 3.31", "guest_moves_Å": 3.0, "film's_largest_move_Å": 1.4, "lesser_sites_passed": 2}, {"top_eV": 2.52, "neighbours_at_the_top_Å": "O 1.89, O 2.06, O 2.35, Y 3.31", "next_site_eV": 2.14, "neighbours_there_Å": "O 1.87, O 1.91, O 2.10, Y 2.92", "guest_moves_Å": 3.7, "film's_largest_move_Å": 1.4, "lesser_sites_passed": 3}], "film's_bonds_changed_at_the_end": {"broken": {"Y–O": 20}, "made": {"Y–O": 19}}, "lasting_change_in_the_film_eV": 0.16}}}, "run_times": ["further relaxations at one charge, in r²SCAN at the searches' cutoff, in our DFT code, 2 runs (111 atoms): 59 to 76 s each on one H100.", "a stretch of the search for hops, in r²SCAN at the searches' cutoff, in our DFT code, 11 runs (111 atoms): 318 to 4,060 s each on one H100.", "searches for saddles and their ends with a learned potential, and not DFT, 6 runs (111 atoms): 191 to 667 s each on one shared H100.", "saddles from proposed paths, in r²SCAN at the searches' cutoff, in our DFT code, 3 runs (111 atoms): 96 to 155 s each on one H100.", "relaxations of the film with the guest taken out, in r²SCAN at the searches' cutoff, in our DFT code, 3 runs (110 atoms): 147 to 310 s each on 4 vCPUs (AMD EPYC 9755).", "single points in r²SCAN, with the search for lower states, in our DFT code, 9 runs (110 to 111 atoms): 200 to 714 s each on 8 vCPUs (AMD EPYC 9755).", "bands that could complete a lower chain, in r²SCAN at the searches' cutoff, in our DFT code, 4 runs (111 atoms): 32 to 69 s each on one H100.", "single points in r²SCAN, then r²SCAN+rVV10, then PBEsol, with the search for lower states, in our DFT code, 6 runs (111 atoms): 140 to 325 s each on 8 vCPUs (AMD EPYC 9755).", "single points in HSE06, then DD-PBE0, with the search for lower states, in our DFT code, 6 runs (111 atoms): 16 to 21 s each on one H100."]}